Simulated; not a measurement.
{"formula": "Cu3VTe3S", "space_group": "R3m", "property": "Seebeck coefficient against doping and temperature", "of": {"carriers": "holes"}, "method": {"name": "Boltzmann equation at a constant relaxation time, on HSE06's bands with spin–orbit coupling, as our own script fitted them to its levels and r²SCAN's", "program": "The DFT code and BoltzTraP2 26.3.1", "known_error": "In our tests on 16 doped crystals with gaps under 1 eV in r²SCAN, it missed 66 measured coefficients by 20 μV/K in the median, and nine in ten by under 70."}, "notes": ["BoltzTraP2 interpolated the bands from 251 k-points that symmetry leaves distinct, and misses further points near the edges by about 3 meV.", "Each mass is that of one parabolic band with as many holes and the same conductivity or Seebeck coefficient. Those are of the holes alone, and count the undoped crystal's own among them.", "The values without an axis are for grains of all orientations side by side.", "While one sign of carrier conducts, the coefficient depends on how the relaxation time changes with energy, and not on its length. The second set of values has scattering in proportion to the density of states, which in doped crystals missed measurements by more, nearly always falling short, and sometimes had the wrong sign.", "Doping only moves the Fermi level in the static crystal's bands, which is crude at 10²¹ per cm³. Phonon drag and polarons are left out, and whether the crystal can be so doped or so heated isn't calculated.", "The remaining notes are on the crystal's structure and ground state.", "r²SCAN puts Cu's and Ag's filled d levels too high, so such a compound's gap is typically 0.6 to 1.1 eV too narrow, and can close."], "caution": "Some of these results are doubtful; see the notes after them.", "values": {"net_doping_per_cm3": [1e+18, 1e+19, 1e+20, 1e+21], "seebeck_coefficient_microvolt_per_K": {"300 K": [378, 188, 61, 41], "600 K": [473, 279, 119, 72], "900 K": [491, 346, 177, 97]}, "seebeck_coefficient_with_scattering_by_density_of_states_microvolt_per_K": {"300 K": [333, 144, 26, -9], "600 K": [412, 218, 57, -11], "900 K": [451, 268, 91, -7]}, "seebeck_coefficient_by_axis_microvolt_per_K": {"a": {"300 K": [380, 189, 60, 34], "600 K": [472, 278, 115, 61], "900 K": [478, 341, 168, 84]}, "c": {"300 K": [374, 186, 62, 52], "600 K": [475, 282, 130, 91], "900 K": [528, 364, 201, 119]}}, "conductivity_over_relaxation_time_1e18_per_ohm_m_s": {"300 K": [0.065, 0.65, 5.5, 34], "600 K": [0.06, 0.59, 5.2, 33], "900 K": [0.062, 0.52, 4.7, 31]}, "conductivity_over_relaxation_time_by_axis_1e18_per_ohm_m_s": {"a": {"300 K": [0.074, 0.73, 6.3, 32], "600 K": [0.068, 0.67, 5.8, 31], "900 K": [0.07, 0.59, 5.2, 30]}, "c": {"300 K": [0.048, 0.47, 3.9, 37], "600 K": [0.044, 0.43, 3.8, 36], "900 K": [0.047, 0.4, 3.8, 35]}}, "undoped_seebeck_coefficient_microvolt_per_K": {"600 K": 478, "900 K": 354}, "undoped_seebeck_coefficient_with_scattering_by_density_of_states_microvolt_per_K": {"600 K": 810, "900 K": 530}, "undoped_seebeck_coefficient_by_axis_microvolt_per_K": {"a": {"600 K": 420, "900 K": 311}, "c": {"600 K": 690, "900 K": 497}}, "undoped_conductivity_over_relaxation_time_1e18_per_ohm_m_s": {"600 K": 0.00059, "900 K": 0.026}, "undoped_conductivity_over_relaxation_time_by_axis_1e18_per_ohm_m_s": {"a": {"600 K": 0.00069, "900 K": 0.03}, "c": {"600 K": 0.00038, "900 K": 0.018}}, "undoped_carriers_of_each_sign_per_cm3": {"600 K": 7900000000000000.0, "900 K": 4.1e+17}, "fermi_level_below_the_valence_band_top_eV": {"300 K": [-0.05, 0.02, 0.17, 0.49], "600 K": [-0.16, -0.03, 0.15, 0.48], "900 K": [-0.28, -0.11, 0.11, 0.45]}, "conductivity_mass_in_electron_masses": {"300 K": [0.43, 0.44, 0.51, 0.84], "600 K": [0.47, 0.48, 0.54, 0.85], "900 K": [0.53, 0.54, 0.6, 0.9]}, "seebeck_mass_in_electron_masses": {"300 K": [0.41, 0.4, 0.45, 1.4], "600 K": [0.43, 0.43, 0.48, 1.2], "900 K": [0.49, 0.49, 0.56, 1.2]}, "highest_power_factor_over_relaxation_time_1e10_W_per_m_K2_s": {"300 K": 5.5, "600 K": 17, "900 K": 29}, "doping_at_that_power_factor_per_cm3": {"300 K": 1e+21, "600 K": 1e+21, "900 K": 1e+21}, "seebeck_coefficient_at_that_power_factor_microvolt_per_K": {"300 K": 41, "600 K": 72, "900 K": 97}, "with_a_coefficient_of_at_least_100_microvolt_per_K": {"highest_power_factor_over_relaxation_time_1e10_W_per_m_K2_s": {"300 K": 2.4, "600 K": 7.4, "900 K": 29}, "doping_at_that_power_factor_per_cm3": {"300 K": 2e+19, "600 K": 1e+20, "900 K": 9e+20}, "seebeck_coefficient_at_that_power_factor_microvolt_per_K": {"300 K": 134, "600 K": 102, "900 K": 100}}, "gap_of_these_bands_eV": 0.99}, "structure": {"cell": {"a": 8.055, "c": 10.308}, "sites": [["Cu", "9b", 0.1599, 0.8401, 0], ["V", "3a", 0, 0, 0.1677], ["Te", "9b", 0.1727, 0.8273, 0.2496], ["S", "3a", 0, 0, 0.9538]], "relaxed_in": "r²SCAN", "starting_structure": "a calculated one, made by putting other elements into a structure from the Materials Project or the Crystallography Open Database and relaxing it with the learned potential PET-OMat"}, "ground_state": {"method": "r²SCAN", "program": "dft", "energy_above_hull_meV_per_atom": 3, "magnetic_order": "none"}, "notes_on_the_results": {"notes": ["The bands are r²SCAN's, corrected by a fit to HSE06's own levels at 60 k-points. Near the edges the fit misses a point that is left out of it by about 25 meV, on average.", "The bands have a gap of 0.99 eV, against a gap of 0.56 eV in r²SCAN with spin–orbit coupling. HSE06 was made self-consistent on a thin k-mesh, which can widen a narrow gap by about 0.05 eV.", "Within 0.3 eV of their top, the valence bands have maxima at the zone-boundary point k = (0, 0, 1.5) (one valley). Here k is in the reciprocal axes of the conventional cell. Near the conduction band's bottom the fit misses one of HSE06's own levels by 83 meV. Valleys with a barrier of under 15 meV between them count as one.", "The undoped crystal's own electrons and holes change the coefficient by 10 μV/K or more up to 10¹⁸ per cm³ at 900 K, and the second set's often at heavier doping and lower temperature too. Those values hang on the gap, and on giving electrons and holes the same relaxation time.", "The undoped values hang on the gap, and the coefficient above all on the assumption that electrons and holes have the same relaxation time. At 600 K they hold only for a perfect crystal, since a real one's defects can outnumber so few carriers. At 600 K the coefficient can be tens of μV/K off, since the sums count no state over 18 kT from the Fermi level. At 300 K the gap is too wide for the sums to give them.", "The highest power factor is sought among the dopings of 10¹⁷ to 10²¹ per cm³ that give the coefficient the carriers' own sign, and leave the Fermi level within 0.5 eV of the gap. At 300, 600 and 900 K it is still rising at one of those limits. At 300, 600 and 900 K its coefficient is under 100 μV/K in size, so the carriers' own conduction of heat would leave a poor thermoelectric."]}, "run_times": {"this_property": ["r²SCAN+SOC single point with band energies, 7 runs (8 atoms, 108 k-points): from 11 s (bands at 6 k-points) to 43 s (bands at 91 k-points) on 16 vCPUs (AMD EPYC), summing to 2.5 min.", "Gaussian-process model of a hybrid's correction to the bands, 5 runs: 2 to 3 s each on 4 vCPUs (AMD EPYC), summing to 12 s.", "HSE06+SOC single point with band energies, 4 runs (8 atoms, 3×3×3 k-mesh, light settings): from 2.5 min (bands at 12 k-points) to 5.6 min (bands at 18 k-points) on 16 vCPUs (AMD EPYC), summing to 14 min.", "BoltzTraP2, band interpolation and Boltzmann transport (8 atoms, 16 bands, 251 irreducible k-points): 6 s on 4 vCPUs (AMD EPYC).", "BoltzTraP2, band interpolation and search for valleys (8 atoms, 16 bands, 251 irreducible k-points): 2 s on 4 vCPUs (AMD EPYC).", "Together these used 4.4 vCPU-hours."]}}